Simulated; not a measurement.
{"material": "amorphous Al₀.₅In₀.₅O₁.₂₉N₀.₁₄ on GaN", "family": "amorphous insulators on GaN and silicon carbide", "design": {"channel": "GaN", "host": "Al", "guest": "In", "share": 0.5, "nitrogen": 0.1}, "what": "one cell of amorphous Al₀.₅In₀.₅O₁.₂₉N₀.₁₄", "formula": "Al25In25N8O63", "method": "Quenched from the melt with the learned potential PET-MAD, which also gave the vibrations, and relaxed with its cell in r²SCAN (our DFT code). The gap with vibrations is from one snapshot, so its difference from the gap at rest is noisy. A gap is at Γ. It passes over one filled level for every 20 anions, and up to as many empty ones that are spread over fewer than ten atoms. The optical permittivity is from r²SCAN in VASP.", "check_against_measurements": {"summary": "Barriers for holes were compared with 18 photoemission values from three groups, mostly of simple oxides on GaN. A change of insulator within one group's values was 0.63 eV off, against 1.03 eV for predicting no change, but among the metal oxides alone it was hardly better than predicting no change. Barriers for electrons failed the same check (1.6 eV off, no better than no change), and oxynitrides, the interface's own dipole and the other properties are unchecked.", "properties": {"barrier for holes": {"bar": "missed, with an error in a change of 0.63 eV, where 0.5 was allowed and predicting no change gives 1.03", "least_change_taken_as_resolved": "0.65 eV"}}, "failed": {"barrier for electrons": "an error in a change of 1.63 eV, against a bar of 0.50 and 1.60 for predicting no change"}}, "caveats": ["By our own rule, a cell is partly crystallised if its cations' strongest Bragg peak is over half a perfect crystal's. Glassy ones have 0.15 to 0.4 of it, and some lie between.", "The hybrid's gaps of these glasses can miss those of real films by about 2 eV either way. Silica's is 9.9 eV against a measured 8.9 (Afanas'ev and Stesmans, 2000), and MgO's barriers on GaN are 2.3 eV for holes and 0.1 for electrons, against a measured 1.2 and 2.8 (Supardan and colleagues, 2019)."], "caution": "Some of these results are doubtful; see the notes after them.", "quench_ps": 13.8, "partly_crystallised": false, "density_g_cm3": 4.81, "optical_permittivity_zz": 3.722, "gap_ev": {"r2scan": 2.047, "hse06": 2.925, "dielectric_dependent_pbe0": 3.806, "dielectric_dependent_pbe0_with_vibrations": 3.778}, "cations": {"Al": {"anions_around": 4.08, "median_bond_angstrom": 1.774}, "In": {"anions_around": 4.92, "median_bond_angstrom": 2.153}}, "largest_force_left_ev_angstrom": 0.046, "structure_from_learned_potential": {"lattice_angstrom": [[11.719, 0.0, 0.0], [0.0, 11.719, 0.0], [0.0, 0.0, 11.719]], "sites_fractional": [["Al", 0.2041, 0.4763, 0.7345], ["Al", 0.9715, 0.5175, 0.4656], ["O", 0.2155, 0.3551, 0.6571], ["Al", 0.5859, 0.6285, 0.7759], ["N", 0.4621, 0.0045, 0.8432], ["N", 0.1548, 0.3158, 0.0846], ["O", 0.9573, 0.8396, 0.0086], ["In", 0.7457, 0.1334, 0.628], ["In", 0.0976, 0.4595, 0.9853], ["O", 0.0043, 0.2425, 0.7964], ["In", 0.7996, 0.0218, 0.3824], ["O", 0.0, 0.9769, 0.6892], ["Al", 0.5324, 0.1079, 0.4005], ["O", 0.8986, 0.2123, 0.0615], ["N", 0.5613, 0.7109, 0.4367], ["O", 0.8728, 0.5904, 0.37], ["Al", 0.9833, 0.2338, 0.4428], ["In", 0.6367, 0.0515, 0.8893], ["O", 0.7194, 0.9206, 0.9718], ["In", 0.0148, 0.6449, 0.7629], ["O", 0.5557, 0.7878, 0.093], ["O", 0.3882, 0.7319, 0.8164], ["O", 0.5687, 0.5056, 0.8677], ["O", 0.488, 0.3999, 0.495], ["In", 0.3951, 0.9991, 0.012], ["In", 0.5815, 0.8678, 0.5295], ["O", 0.2684, 0.0006, 0.3412], ["O", 0.1561, 0.6187, 0.0484], ["Al", 0.3596, 0.0682, 0.2448], ["O", 0.6478, 0.2346, 0.9129], ["O", 0.503, 0.4783, 0.2728], ["Al", 0.3941, 0.5545, 0.1914], ["Al", 0.1128, 0.0475, 0.6217], ["O", 0.4337, 0.2991, 0.031], ["O", 0.7876, 0.083, 0.7981], ["Al", 0.3227, 0.9392, 0.4723], ["O", 0.6334, 0.0316, 0.3249], ["O", 0.3227, 0.8352, 0.0339], ["Al", 0.1273, 0.1692, 0.8435], ["In", 0.8533, 0.2173, 0.8962], ["O", 0.0699, 0.0704, 0.9427], ["O", 0.5965, 0.1989, 0.5078], ["O", 0.5633, 0.0886, 0.0626], ["Al", 0.7831, 0.6026, 0.6103], ["O", 0.868, 0.8073, 0.7855], ["Al", 0.0307, 0.706, 0.0227], ["O", 0.1869, 0.9554, 0.5353], ["In", 0.732, 0.7021, 0.3735], ["O", 0.265, 0.2192, 0.8922], ["O", 0.0631, 0.5111, 0.3418], ["N", 0.7478, 0.7986, 0.2229], ["O", 0.8207, 0.3956, 0.8791], ["In", 0.0971, 0.9753, 0.3687], ["In", 0.0501, 0.1371, 0.1204], ["O", 0.9451, 0.9259, 0.4388], ["Al", 0.3773, 0.4313, 0.3831], ["O", 0.4041, 0.5837, 0.0485], ["O", 0.9204, 0.4665, 0.1436], ["O", 0.9516, 0.3704, 0.4983], ["Al", 0.5344, 0.5554, 0.5156], ["Al", 0.6781, 0.7072, 0.1135], ["Al", 0.9609, 0.5741, 0.2463], ["In", 0.4238, 0.4503, 0.9382], ["O", 0.3587, 0.1895, 0.5783], ["In", 0.6573, 0.373, 0.7874], ["Al", 0.2881, 0.2477, 0.0384], ["O", 0.4398, 0.1743, 0.3066], ["O", 0.1973, 0.0931, 0.7334], ["O", 0.7399, 0.3773, 0.3187], ["O", 0.6871, 0.5228, 0.5176], ["O", 0.0609, 0.9748, 0.1984], ["O", 0.9858, 0.6993, 0.1725], ["O", 0.3838, 0.6987, 0.2432], ["N", 0.9364, 0.5603, 0.6184], ["O", 0.7816, 0.7381, 0.5461], ["O", 0.0992, 0.1733, 0.5272], ["O", 0.8471, 0.174, 0.4675], ["O", 0.3226, 0.7891, 0.4674], ["O", 0.2753, 0.4966, 0.8662], ["In", 0.7393, 0.3489, 0.4879], ["In", 0.2765, 0.6865, 0.9408], ["O", 0.0681, 0.4676, 0.8026], ["In", 0.9357, 0.3874, 0.7033], ["In", 0.8585, 0.3029, 0.2055], ["In", 0.0085, 0.9181, 0.8616], ["O", 0.1958, 0.6129, 0.6717], ["O", 0.4366, 0.9481, 0.1912], ["In", 0.1484, 0.3669, 0.2686], ["In", 0.8086, 0.5216, 0.0031], ["O", 0.4438, 0.8565, 0.6449], ["O", 0.3845, 0.571, 0.4526], ["O", 0.2971, 0.1149, 0.1115], ["O", 0.8246, 0.0283, 0.2045], ["O", 0.6615, 0.328, 0.1252], ["O", 0.497, 0.6022, 0.6554], ["O", 0.9611, 0.5946, 0.9432], ["O", 0.461, 0.9939, 0.4697], ["O", 0.2961, 0.4652, 0.2529], ["Al", 0.4196, 0.8051, 0.1443], ["Al", 0.6382, 0.4382, 0.2229], ["O", 0.6109, 0.7807, 0.8064], ["N", 0.7257, 0.9725, 0.556], ["In", 0.3728, 0.1475, 0.7579], ["N", 0.7686, 0.3103, 0.6608], ["Al", 0.7481, 0.8009, 0.8833], ["O", 0.7236, 0.5841, 0.7429], ["Al", 0.2299, 0.2644, 0.5443], ["Al", 0.4845, 0.2758, 0.5772], ["In", 0.9104, 0.871, 0.1752], ["Al", 0.413, 0.7033, 0.3888], ["N", 0.0144, 0.2355, 0.289], ["O", 0.6884, 0.5601, 0.1502], ["O", 0.2596, 0.3348, 0.417], ["O", 0.108, 0.7589, 0.8687], ["O", 0.7429, 0.6863, 0.9789], ["Al", 0.4749, 0.8522, 0.7899], ["In", 0.3417, 0.7005, 0.6341], ["O", 0.5006, 0.2828, 0.7269], ["In", 0.6541, 0.956, 0.1614], ["Al", 0.5758, 0.2391, 0.047], ["In", 0.8694, 0.8786, 0.6116]]}, "structure_after_r2scan": {"lattice_angstrom": [[11.675, -0.091, -0.249], [-0.091, 11.403, 0.236], [-0.249, 0.236, 12.108]], "sites_fractional": [["Al", 0.21, 0.4742, 0.7409], ["Al", 0.9775, 0.5226, 0.4674], ["O", 0.2265, 0.3506, 0.6707], ["Al", 0.5941, 0.6237, 0.761], ["N", 0.4745, 0.0005, 0.8495], ["N", 0.1603, 0.3107, 0.0829], ["O", 0.9839, 0.8261, 0.0111], ["In", 0.7511, 0.1366, 0.6396], ["In", 0.1072, 0.4568, 0.9759], ["O", 0.0134, 0.2483, 0.7893], ["In", 0.7905, 0.0316, 0.4007], ["O", 0.0014, 0.9701, 0.687], ["Al", 0.5217, 0.1033, 0.4012], ["O", 0.9054, 0.212, 0.0617], ["N", 0.556, 0.7186, 0.4302], ["O", 0.8669, 0.5862, 0.3764], ["Al", 0.9848, 0.241, 0.4625], ["In", 0.6507, 0.0471, 0.9035], ["O", 0.7436, 0.9081, 0.9717], ["In", 0.0365, 0.6577, 0.7303], ["O", 0.5578, 0.7988, 0.0914], ["O", 0.3886, 0.729, 0.8147], ["O", 0.5742, 0.5028, 0.8565], ["O", 0.4926, 0.397, 0.4952], ["In", 0.4042, 0.0035, 0.0089], ["In", 0.578, 0.875, 0.5208], ["O", 0.2505, 0.0066, 0.3251], ["O", 0.1636, 0.6228, 0.0438], ["Al", 0.3545, 0.0625, 0.2364], ["O", 0.651, 0.2346, 0.9161], ["O", 0.4959, 0.4649, 0.271], ["Al", 0.3883, 0.5507, 0.1926], ["Al", 0.1171, 0.0374, 0.6212], ["O", 0.4364, 0.306, 0.0252], ["O", 0.7942, 0.085, 0.8066], ["Al", 0.302, 0.9406, 0.4549], ["O", 0.6176, 0.9979, 0.3567], ["O", 0.3228, 0.8404, 0.0279], ["Al", 0.1339, 0.1639, 0.8307], ["In", 0.8749, 0.2143, 0.8962], ["O", 0.0633, 0.0696, 0.9288], ["O", 0.5898, 0.1933, 0.5028], ["O", 0.5698, 0.0957, 0.0678], ["Al", 0.7833, 0.6063, 0.5962], ["O", 0.867, 0.7992, 0.7903], ["Al", 0.0246, 0.6816, 0.0473], ["O", 0.1775, 0.9589, 0.5229], ["In", 0.7214, 0.699, 0.3615], ["O", 0.2698, 0.2105, 0.8906], ["O", 0.0555, 0.5025, 0.3431], ["N", 0.7531, 0.8224, 0.2199], ["O", 0.8269, 0.3911, 0.8728], ["In", 0.0758, 0.0313, 0.3569], ["In", 0.0668, 0.1397, 0.0921], ["O", 0.9432, 0.9469, 0.4393], ["Al", 0.3788, 0.4257, 0.3807], ["O", 0.409, 0.594, 0.0566], ["O", 0.8916, 0.4419, 0.1688], ["O", 0.9771, 0.3769, 0.5191], ["Al", 0.5314, 0.5598, 0.5096], ["Al", 0.683, 0.7196, 0.1163], ["Al", 0.9394, 0.5561, 0.2554], ["In", 0.4364, 0.4729, 0.9448], ["O", 0.3565, 0.1858, 0.5853], ["In", 0.663, 0.3672, 0.7833], ["Al", 0.2933, 0.2492, 0.0302], ["O", 0.4423, 0.1692, 0.2936], ["O", 0.2027, 0.0784, 0.7356], ["O", 0.7203, 0.3493, 0.3124], ["O", 0.6841, 0.5275, 0.5052], ["O", 0.0386, 0.9914, 0.1908], ["O", 0.9716, 0.6843, 0.1809], ["O", 0.3792, 0.6972, 0.2407], ["N", 0.9395, 0.5742, 0.6081], ["O", 0.7783, 0.7461, 0.5315], ["O", 0.1012, 0.1763, 0.5437], ["O", 0.8437, 0.1889, 0.4775], ["O", 0.3178, 0.7875, 0.464], ["O", 0.2753, 0.4928, 0.875], ["In", 0.7166, 0.3456, 0.4804], ["In", 0.2674, 0.7023, 0.9296], ["O", 0.07, 0.4811, 0.7973], ["In", 0.9346, 0.3952, 0.6981], ["In", 0.854, 0.2605, 0.2211], ["In", 0.0049, 0.9088, 0.8581], ["O", 0.2065, 0.6096, 0.6647], ["O", 0.4354, 0.943, 0.1922], ["In", 0.144, 0.3591, 0.2758], ["In", 0.8052, 0.4901, 0.0133], ["O", 0.4601, 0.856, 0.6497], ["O", 0.3842, 0.5671, 0.4417], ["O", 0.298, 0.1102, 0.1018], ["O", 0.7851, 0.0898, 0.2328], ["O", 0.6539, 0.3766, 0.096], ["O", 0.4983, 0.6022, 0.6458], ["O", 0.9621, 0.5661, 0.973], ["O", 0.4393, 0.9972, 0.4704], ["O", 0.288, 0.46, 0.2527], ["Al", 0.4198, 0.7984, 0.1369], ["Al", 0.6361, 0.445, 0.2254], ["O", 0.6171, 0.7691, 0.8128], ["N", 0.7238, 0.9782, 0.5702], ["In", 0.3789, 0.1423, 0.7595], ["N", 0.7655, 0.3193, 0.6529], ["Al", 0.7546, 0.7851, 0.8886], ["O", 0.7275, 0.5799, 0.7246], ["Al", 0.231, 0.2688, 0.5549], ["Al", 0.4858, 0.2674, 0.5768], ["In", 0.9108, 0.8697, 0.1595], ["Al", 0.4051, 0.7074, 0.383], ["N", 0.0215, 0.2212, 0.3158], ["O", 0.6825, 0.5916, 0.2049], ["O", 0.2607, 0.3331, 0.4258], ["O", 0.1216, 0.771, 0.8305], ["O", 0.7455, 0.6687, 0.9949], ["Al", 0.4843, 0.8488, 0.7926], ["In", 0.348, 0.7089, 0.6315], ["O", 0.5147, 0.2685, 0.7201], ["In", 0.6394, 0.9694, 0.1878], ["Al", 0.5815, 0.253, 0.0397], ["In", 0.8668, 0.8767, 0.6127]]}, "notes_on_the_results": {"known_limit": "Against 12 measured cases on GaN and SiC, ten of this method's conduction edges were within about 0.8 eV, as often high as low. MgO's was about 3 eV too low, and that of an oxide of Al and Ti 1.5 eV too high. So a change in the barrier for electrons between insulators was no better than predicting none. "}, "run_times": ["r²SCAN and HSE06 on the channel's crystal in our DFT code (4 atoms): 11 s on 16 vCPUs (Intel Xeon).", "melt, quench and vibrations of the glass with PET-MAD, 6 runs (121 atoms): 1,070 to 2,894 s each on 4 vCPUs (AMD EPYC, Intel Xeon).", "r²SCAN relaxation of the glass in our DFT code, 6 runs (121 atoms): 257 to 461 s each on 16 vCPUs (Intel Xeon).", "levels of the glass in our DFT code, once with HSE06 and twice with dielectric-dependent PBE0, 6 runs (121 atoms): 355 to 848 s each on 16 vCPUs (Intel Xeon).", "melt and quench of the insulator on the channel with PET-MAD, 10 runs (303 atoms): 591 to 1,480 s each on 16 vCPUs (AMD EPYC, Intel Xeon).", "r²SCAN relaxation of the stack in our DFT code, 10 runs (393 atoms): 342 to 1,116 s each on 16 vCPUs (Intel Xeon)."]}